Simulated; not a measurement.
{"formula": "YBi2MnO6", "space_group": "P1", "property": "band gap", "method": {"name": "HSE06, without phonons or spin–orbit coupling, but for the values that name the coupling", "program": "dft", "known_error": "In our tests on 44 magnetic insulators of 3d metals, HSE06 missed the measured gap, mostly an edge of absorption, by 0.7 eV on average, and was usually too wide."}, "notes": ["The least direct gap is taken within one spin.", "HSE06's band edges were sought on its k-mesh, at points where the ground state's bands lie at or near their edges, and where its own levels pointed to a narrower gap. So a place that symmetry doesn't fix is usually taken from those bands, and is only rough.", "Excitations within a partly filled d shell can absorb light far below this gap.", "That is with the moments along c, and is only an estimate, since a magnet's band edges may be other states in the two methods.", "Coordinates of k are in the reciprocal axes of the conventional cell.", "The remaining notes are on the crystal's structure and ground state.", "r²SCAN+U can choose the wrong magnetic order, or give one to a crystal that really has none."], "caution": "The crystal's structure or ground state is in some doubt; see the notes after the results.", "structure": {"cell": {"a": 5.543, "b": 5.789, "c": 6.037, "alpha": 118.32, "beta": 117.33, "gamma": 90.26}, "sites": [["Y", "1a", 0, 0, 0], ["Bi", "1a", 0.2503, 0.829, 0.549], ["Bi", "1a", 0.7973, 0.3465, 0.5756], ["Mn", "1a", 0.4947, 0.465, 0.9579], ["O", "1a", 0.1418, 0.157, 0.46], ["O", "1a", 0.1974, 0.6372, 0.9675], ["O", "1a", 0.3363, 0.1717, 0.9736], ["O", "1a", 0.6321, 0.6754, 0.8476], ["O", "1a", 0.7343, 0.2431, 0.8763], ["O", "1a", 0.8411, 0.6943, 0.4867]], "relaxed_in": "r²SCAN+U (U = 1.7 eV on Mn)", "starting_structure": "a calculated one from the Alexandria database"}, "values": {"band_gap_eV": 3.1, "gap_type": "indirect", "valence_top_at": "zone-boundary point k = (0.5, 0, 0)", "conduction_bottom_at": "zone-boundary point k = (0.5, −0.5, 0)", "least_direct_gap_eV": 3.32, "least_direct_gap_at": "near k = (0.47, 0.32, −0.16)", "band_gap_with_spin_orbit_eV": 3.04, "sizes_of_the_largest_moments_within_atomic_spheres_μB": {"Mn": 3.33}}, "ground_state": {"method": "r²SCAN+U", "program": "dft", "energy_above_hull_meV_per_atom": 90, "band_gap_eV": 1.94, "band_gap_with_spin_orbit_eV": 1.88, "magnetic_order": "ferromagnetic", "kind_of_order_is_decided_in_this_method": false}, "notes_on_the_results": {"notes": ["Both edges belong to the majority spin.", "The gap with spin–orbit coupling is HSE06's, less the 0.06 eV that the coupling takes from the gap in r²SCAN+U on this structure.", "The remaining notes are on the crystal's structure and ground state.", "The magnetic order is undecided, since the lowest states are too close to rank with confidence.", "The gap depends on the order: in r²SCAN+U and on the same k-points, another state, with opposed spins and no net moment, has a gap that is 0.08 eV wider."]}, "run_times": {"this_property": ["HSE06 single point with band energies (10 atoms, 60 k-points, bands at 9 k-points, spin-polarised): 33 s on 16 vCPUs (AMD EPYC)."]}}